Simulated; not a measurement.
{"title": "The residual resistivity of Rh (fcc) with O between the sites, 2.9 for each 100 of all its sites", "composition, at.%": {"Rh": 97.2, "O": 2.8}, "the perfect crystal": "Rh (fcc), Fm-3m (225)", "series": ["The residual resistivity of Rh (fcc) with O between the sites", "The residual resistivity of Rh (fcc) with defects, about 3 for each 100 of all the crystal's sites", "The residual resistivity of conductors with O between the sites, about 3 for each 100 of all the crystal's sites"], "method": "The Kubo–Greenwood formula, summed by our own script on the levels and velocities of plane-wave PAW DFT in VASP 6.6.1, in r²SCAN, PBEsol and LDA, all on structures that PBEsol relaxed at 520 eV on 2×2×2 k-points. Each method has one self-consistent run on each cell, on 8 other inequivalent k-points, at 400 eV, with a Gaussian smearing of 0.1 eV and the PBE PAW datasets O and Rh. The runs have no spin, and no moments were tried. A periodic cell conducts perfectly by itself, so each one's conductivity, as a mean over directions, was summed with an added scattering rate η of 0.1 to 0.5 eV (a Lorentzian's half width), and fitted to 1/(ρ + aη) + cη. The result is the cells' mean ρ, and the extrapolation is our own. The atoms are at rest, so it leaves out phonons, as well as grain boundaries, surfaces, spin–orbit coupling and localisation beyond the cell.", "structures found by": "Three supercells of different shapes each had 208 Rh sites. In each, 6 O atoms were put at random, but at least 2.45 Å apart, on images of one place. That place is the lowest that the learned potential PET-MAD found for a lone one, by relaxing it from 3 holes and points between neighbours. Each cell was shaken and relaxed on PET-MAD, and PBEsol then relaxed its atoms and its cell. The disorder is frozen in, and wasn't annealed. We didn't calculate whether the crystal would hold so much, or would hold it in this form, so a real film may instead have other defects, clusters or a second phase.", "our tests": "We compared about 680 of our results with about 3 defects for each 100 sites, in PBEsol, with the dilute limit by another method and program, which they needn't match exactly. In hosts with ample carriers, about 530 defects with no spin gave a median of 0.99 times that limit, with four fifths between 0.78 and 1.22 times, and all between 0.3 and 2.5. Another 70 weak scatterers, whose limit is under 5 µΩ·cm, gave 0.8 to 2.3 times, and 34 that were run with spin 0.2 to 1.9. In semimetals and other hosts with few carriers, 46 gave 0.1 to 3.3 times. That leaves out the cases that we call unresolved and ten whose guests lay in another place, and no larger amount was compared. The functionals share these errors, so their spread is no bound on them.", "lab check": "This method narrowly passed its lab check on crystals. r²SCAN (or PBEsol, for three with moments) was off by a factor of 1.32 on average, where our limit for passing is 1.35, against the measured residual resistivities of 21 crystals with 2 to 26% of vacancies or solutes. It gave 0.6 to 1.3 times the measured value, but 3.5 times for one nitride whose perfect crystal is unstable. It put in the right order all ten pairs that differ only in amount, and whose measured values differ by over 20%. None had interstitials or exchanged atoms, and none was of NiAl, TiN, Ru, Mo, Rh or Ir.", "results": {"r²SCAN": {"the residual resistivity, in µΩ·cm": 10.6, "the same from each cell alone, µΩ·cm": [10.3, 10.8, 10.7], "the same from η of 0.2 to 0.6 eV, µΩ·cm": 11.3, "the same for the perfect crystal, which should give zero, µΩ·cm": 0.3, "states at the Fermi level, per eV and atom": 1.2, "the perfect crystal's states there": 1.1}, "PBEsol": {"the residual resistivity, in µΩ·cm": 10.9, "the same from each cell alone, µΩ·cm": [10.6, 11.1, 10.8], "the same from η of 0.2 to 0.6 eV, µΩ·cm": 11.6, "the same for the perfect crystal, which should give zero, µΩ·cm": 0.3, "states at the Fermi level, per eV and atom": 1.3, "the perfect crystal's states there": 1.2}, "LDA": {"the residual resistivity, in µΩ·cm": 10.8, "the same from each cell alone, µΩ·cm": [10.6, 11.1, 10.8], "the same from η of 0.2 to 0.6 eV, µΩ·cm": 11.6, "the same for the perfect crystal, which should give zero, µΩ·cm": 0.3, "states at the Fermi level, per eV and atom": 1.3, "the perfect crystal's states there": 1.2}}, "the methods' range, as % of their mean": 3, "the resistivity over the number of defects for each 100 of all the sites, µΩ·cm": {"r²SCAN": 3.7, "PBEsol": 3.8, "LDA": 3.7}, "each element's rough share of the states at the Fermi level within the atoms' spheres, in r²SCAN, %": {"Rh": 100, "O": 0}, "the relaxed cells, in PBEsol": {"density, g/cm³": 12.5, "the perfect crystal's density, g/cm³": 12.7, "swelling over the perfect crystal with as many sites, % by volume (unsure by 0.5 points or more)": 2.5, "a guest's mean number of host atoms within 1.25 times its distance from the second nearest": {"Rh": 4.0}, "the largest principal strain of any cell against the perfect crystal, at equal volumes, % (unsure by up to 2 points)": 0.1, "rms move of the atoms from their sites, Å": 0.1, "shortest and typical distance from an atom of the first element to the nearest of the second, Å": {"O–O": [2.66, 4.64], "O–Rh": [1.87, 1.9], "Rh–Rh": [2.43, 2.64]}}, "the first cell": {"vectors, Å": [[3.8, -9.507, 9.519], [3.797, -7.61, -11.427], [13.314, 5.714, 0.004]], "atoms, Å": [["O", 14.24, -0.96, -6.7], ["O", 16.13, -2.84, -6.71], ["O", 2.83, -6.68, 4.74], ["O", 12.36, -14.28, -0.95], ["O", 4.8, -6.69, -10.52], ["O", 6.66, -8.56, -0.91], ["Rh", 17.07, -3.82, -9.54], ["Rh", 17.05, -5.67, -7.63], ["Rh", 17.09, -7.6, -5.71], ["Rh", 15.18, -11.4, -3.81], ["Rh", 17.05, -9.51, -3.78], ["Rh", 19.01, -7.62, -3.8], ["Rh", 15.17, -13.32, -1.95], ["Rh", 17.08, -11.41, -1.91], ["Rh", 19.0, -9.49, -1.92], ["Rh", 11.38, -5.74, -9.54], ["Rh", 13.22, -3.86, -9.61], ["Rh", 15.19, -1.89, -9.55], ["Rh", 9.51, -9.52, -7.62], ["Rh", 11.39, -7.62, -7.63], ["Rh", 13.25, -5.76, -7.62], ["Rh", 15.02, -3.95, -7.8], ["Rh", 9.55, -11.36, -5.75], ["Rh", 11.44, -9.46, -5.74], ["Rh", 13.31, -7.6, -5.71], ["Rh", 15.2, -5.7, -5.71], ["Rh", 17.25, -3.94, -5.57], ["Rh", 9.55, -13.25, -3.86], ["Rh", 11.43, -11.34, -3.87], ["Rh", 13.31, -9.48, -3.82], ["Rh", 15.21, -7.6, -3.8], ["Rh", 17.12, -5.74, -3.77], ["Rh", 9.67, -15.05, -2.09], ["Rh", 11.36, -13.12, -2.07], ["Rh", 13.32, -11.37, -1.93], ["Rh", 15.19, -9.48, -1.9], ["Rh", 17.1, -7.61, -1.89], ["Rh", 15.19, -11.35, -0.06], ["Rh", 17.11, -9.49, 0.0], ["Rh", 18.99, -7.51, -0.04], ["Rh", 5.86, -7.84, -9.4], ["Rh", 7.46, -5.87, -9.36], ["Rh", 9.64, -3.65, -9.37], ["Rh", 5.71, -9.58, -7.57], ["Rh", 7.62, -7.67, -7.54], ["Rh", 9.49, -5.73, -7.6], ["Rh", 11.39, -3.86, -7.56], ["Rh", 13.14, -2.06, -7.79], ["Rh", 15.33, 0.2, -7.74], ["Rh", 5.73, -11.46, -5.69], ["Rh", 7.61, -9.52, -5.7], ["Rh", 9.52, -7.61, -5.71], ["Rh", 11.4, -5.72, -5.7], ["Rh", 13.31, -3.81, -5.68], ["Rh", 15.18, -1.9, -5.31], ["Rh", 7.63, -11.4, -3.82], ["Rh", 9.55, -9.48, -3.85], ["Rh", 11.43, -7.59, -3.81], ["Rh", 13.32, -5.71, -3.79], ["Rh", 15.21, -3.87, -3.72], ["Rh", 7.61, -13.27, -1.95], ["Rh", 9.53, -11.39, -1.92], ["Rh", 11.42, -9.49, -1.9], ["Rh", 13.31, -7.59, -1.9], ["Rh", 15.2, -5.73, -1.87], ["Rh", 17.11, -3.81, -1.88], ["Rh", 7.53, -14.99, 0.04], ["Rh", 9.54, -13.26, 0.0], ["Rh", 11.42, -11.38, 0.01], ["Rh", 13.3, -9.5, 0.0], ["Rh", 15.19, -7.62, 0.02], ["Rh", 17.05, -5.74, 0.01], ["Rh", 13.32, -11.36, 1.95], ["Rh", 15.2, -9.49, 1.91], ["Rh", 17.08, -7.59, 1.92], ["Rh", 3.94, -7.43, -7.77], ["Rh", 5.71, -5.64, -7.54], ["Rh", 7.62, -3.78, -7.6], ["Rh", 5.71, -7.6, -5.69], ["Rh", 7.61, -5.7, -5.71], ["Rh", 9.51, -3.81, -5.7], ["Rh", 11.4, -1.91, -5.69], ["Rh", 13.15, 0.15, -5.56], ["Rh", 5.74, -9.51, -3.78], ["Rh", 7.62, -7.59, -3.81], ["Rh", 9.51, -5.7, -3.81], ["Rh", 11.4, -3.81, -3.79], ["Rh", 13.23, -1.9, -3.71], ["Rh", 15.19, 0.07, -3.71], ["Rh", 5.7, -11.4, -1.91], ["Rh", 7.77, -9.61, -2.04], ["Rh", 9.54, -7.58, -1.92], ["Rh", 11.42, -5.69, -1.9], ["Rh", 13.3, -3.81, -1.88], ["Rh", 15.21, -1.89, -1.88], ["Rh", 7.63, -11.39, 0.0], ["Rh", 9.54, -9.49, 0.01], ["Rh", 11.42, -7.59, 0.0], ["Rh", 13.31, -5.7, 0.01], ["Rh", 15.2, -3.79, 0.01], ["Rh", 7.64, -13.23, 1.94], ["Rh", 9.53, -11.38, 1.9], ["Rh", 11.43, -9.49, 1.92], ["Rh", 13.31, -7.59, 1.91], ["Rh", 15.18, -5.7, 1.91], ["Rh", 17.06, -3.86, 1.91], ["Rh", 13.31, -9.49, 3.82], ["Rh", 15.17, -7.56, 3.82], ["Rh", 17.09, -5.7, 3.83], ["Rh", 3.78, -5.7, -5.68], ["Rh", 5.72, -3.78, -5.71], ["Rh", 7.62, -1.89, -5.7], ["Rh", 3.82, -7.6, -3.76], ["Rh", 5.7, -5.66, -3.83], ["Rh", 7.61, -3.8, -3.81], ["Rh", 9.5, -1.91, -3.81], ["Rh", 11.36, 0.01, -3.76], ["Rh", 13.29, 1.94, -3.76], ["Rh", 5.58, -7.43, -2.01], ["Rh", 7.62, -5.68, -1.91], ["Rh", 9.52, -3.8, -1.9], ["Rh", 11.38, -1.91, -1.88], ["Rh", 13.29, 0.01, -1.87], ["Rh", 5.55, -9.68, 0.16], ["Rh", 7.79, -7.44, 0.15], ["Rh", 9.56, -5.65, 0.01], ["Rh", 11.43, -3.79, 0.01], ["Rh", 13.3, -1.89, 0.0], ["Rh", 15.2, 0.01, 0.01], ["Rh", 5.69, -11.45, 1.96], ["Rh", 7.63, -9.51, 1.91], ["Rh", 9.57, -7.59, 1.95], ["Rh", 11.42, -5.69, 1.91], ["Rh", 13.3, -3.79, 1.91], ["Rh", 15.19, -1.89, 1.9], ["Rh", 7.62, -11.41, 3.82], ["Rh", 9.52, -9.51, 3.81], ["Rh", 11.43, -7.6, 3.81], ["Rh", 13.29, -5.69, 3.81], ["Rh", 15.18, -3.8, 3.82], ["Rh", 13.3, -7.6, 5.71], ["Rh", 15.18, -5.69, 5.71], ["Rh", 17.11, -3.8, 5.72], ["Rh", 15.21, 1.92, -5.67], ["Rh", 3.79, -3.79, -3.8], ["Rh", 5.71, -1.92, -3.82], ["Rh", 7.62, -0.01, -3.83], ["Rh", 3.77, -5.65, -1.88], ["Rh", 5.71, -3.81, -1.9], ["Rh", 7.61, -1.93, -1.92], ["Rh", 9.49, -0.02, -1.91], ["Rh", 11.38, 1.9, -1.9], ["Rh", 13.28, 3.79, -1.93], ["Rh", 3.79, -7.6, 0.02], ["Rh", 5.71, -5.69, 0.01], ["Rh", 7.61, -3.81, 0.0], ["Rh", 9.5, -1.92, 0.0], ["Rh", 11.38, -0.02, -0.02], ["Rh", 13.29, 1.91, -0.01], ["Rh", 5.75, -7.61, 1.87], ["Rh", 7.64, -5.66, 1.94], ["Rh", 9.52, -3.79, 1.91], ["Rh", 11.4, -1.89, 1.9], ["Rh", 13.26, 0.01, 1.86], ["Rh", 5.74, -9.55, 3.8], ["Rh", 7.62, -7.61, 3.8], ["Rh", 9.52, -5.69, 3.81], ["Rh", 11.39, -3.79, 3.8], ["Rh", 13.29, -1.9, 3.8], ["Rh", 15.05, 0.16, 3.66], ["Rh", 5.69, -11.41, 5.71], ["Rh", 7.62, -9.52, 5.7], ["Rh", 9.52, -7.61, 5.69], ["Rh", 11.4, -5.71, 5.7], ["Rh", 13.24, -3.83, 5.71], ["Rh", 15.05, -2.05, 5.87], ["Rh", 11.43, -7.62, 7.56], ["Rh", 13.27, -5.72, 7.61], ["Rh", 15.13, -3.85, 7.62], ["Rh", 1.88, -3.77, -1.88], ["Rh", 3.8, -1.91, -1.91], ["Rh", 5.72, -0.05, -1.96], ["Rh", 3.8, -3.8, -0.01], ["Rh", 5.71, -1.92, -0.01], ["Rh", 7.62, -0.07, -0.02], ["Rh", 9.46, 1.86, -0.03], ["Rh", 11.34, 3.75, 0.0], ["Rh", 3.81, -5.7, 1.89], ["Rh", 5.72, -3.82, 1.91], ["Rh", 7.61, -1.91, 1.9], ["Rh", 9.48, -0.03, 1.89], ["Rh", 11.35, 1.84, 1.85], ["Rh", 3.95, -7.76, 3.65], ["Rh", 5.73, -5.7, 3.79], ["Rh", 7.62, -3.78, 3.81], ["Rh", 9.51, -1.89, 3.8], ["Rh", 11.4, 0.0, 3.81], ["Rh", 5.72, -7.62, 5.7], ["Rh", 7.62, -5.7, 5.68], ["Rh", 9.51, -3.78, 5.69], ["Rh", 11.4, -1.89, 5.71], ["Rh", 5.71, -9.5, 7.59], ["Rh", 7.66, -7.61, 7.54], ["Rh", 9.52, -5.68, 7.57], ["Rh", 1.9, -1.9, -0.02], ["Rh", 3.82, -0.02, -0.03], ["Rh", 5.85, 1.73, -0.17], ["Rh", 1.88, -3.77, 1.86], ["Rh", 3.86, -1.97, 1.9], ["Rh", 5.7, -0.03, 1.9], ["Rh", 3.82, -3.82, 3.8], ["Rh", 3.96, -5.57, 5.81], ["Rh", 3.81, -7.61, 7.61], ["Rh", 16.94, -3.94, 9.38]]}, "run_times": ["relaxations with the learned potential PET-MAD, and not DFT, 5 runs (59 to 214 atoms): 20 to 50 s each on 4 vCPUs (AMD EPYC).", "PBEsol relaxation, in VASP, 4 runs (208 to 214 atoms): 2,397 to 7,533 s each on 32 vCPUs (AMD EPYC).", "r²SCAN single point with optical matrix elements, in VASP, 6 runs (208 to 214 atoms): 2,450 to 6,242 s each on 32 vCPUs (AMD EPYC, Intel Xeon).", "PBEsol single point with optical matrix elements, in VASP, 6 runs (208 to 214 atoms): 1,592 to 6,325 s each on 32 vCPUs (AMD EPYC, Intel Xeon).", "LDA single point with optical matrix elements, in VASP, 6 runs (208 to 214 atoms): 1,404 to 3,376 s each on 32 vCPUs (AMD EPYC, Intel Xeon)."]}